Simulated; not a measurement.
{"film": "amorphous Zn₂SiO₄", "guest": "Ag", "method": "Plane-wave PAW DFT in our DFT code, at Γ, in fixed periodic cells with one added atom of the guest. Many starts were proposed by a learned potential, and r²SCAN found every structure here, with a cutoff of 330 eV, coarse grids and a held total spin. Energies are single points at those structures, with a free spin and the program's search for lower electronic states, in r²SCAN, r²SCAN+rVV10 and PBEsol at 570 eV, and in HSE06 and DD-PBE0 at 510 eV. (The cutoffs are smooth, and the program's warnings quote their upper ends, 10% higher.) Another method may prefer another site, spin or path than r²SCAN's. DD-PBE0 is PBE0 with 1/ε∞ of exact exchange, here 0.32. A full shell with a wide gap was tested for a magnetic state only in r²SCAN. There is no spin–orbit coupling, and no thermal or zero-point term. A cell's highest filled and lowest empty Kohn–Sham levels are given where they lie at the guest, shifted for its images, which can put them outside the gap.", "cells": "The film is modelled by 5 periodic cells, with no surface, which were chosen from 8 for a low energy and a wide gap. They were quenched from the melt, with springs to keep hot anions from pairing: 5 by the learned potential NEP89, under 1 GPa, at a median of about 8 K/ps. The learned potential PET-MAD-S 1.6 then annealed each briefly and kept whichever of 320 or more local disturbances lowered it, and r²SCAN+rVV10 relaxed it to zero stress. This record uses 2 of them.", "check_against_measurements": "We found no measured energy of solution or charge level to check these against. Ten ions' bonds in silica, two silicate glasses and As₂Se₃ were a mean of 3.7% from those in X-ray absorption, and mostly too long, which missed our mark of 3%. The measured ions have compensating charges nearby, which these lack, and six are in a glass of another composition.", "known_errors": "Cells scatter by a median 0.14 eV, and in 10 trials another seed's first search moved the stablest energy by a mean of 0.15 eV (each about 6% of a typical one), and at worst by 0.65 eV. In cells four times as large, 9 energies at charge +1 moved by a mean of 0.02 eV (about 1%), 16 at +2 by 0.10 eV (2%), and 10 at higher charges by 0.25 eV (5%), and at worst by 0.53 eV. About a tenth of charged sites have a potential that is centred away from the guest, and can be further off. VASP's r²SCAN, at the same structures, differed from 21 energies of solution by a mean of 0.04 eV (1.5%). A search twice as hard found a site over 0.1 eV lower for 16 of 81 charges, and ended that much higher for 3. Real films have rarer and deeper sites, and other defects, than a few small cells do, and their density may differ.", "film_alone": {"atoms_in_a_cell": {"O": 64, "Si": 16, "Zn": 32}, "density_g_per_cm3": 4.56, "r²SCAN_permittivity_at_Γ_as_a_median_of_three_cells": {"static": 9.92, "optical": 3.15}, "gap_at_Γ_eV": {"r²SCAN": 2.85, "r²SCAN+rVV10": 2.79, "PBEsol": 2.27, "HSE06": 4.15, "DD-PBE0": 5.62}}, "definitions": "An energy of solution is that of moving one atom from its own crystal (fcc Ag, relaxed in each semilocal method on a dense mesh), or from the vacuum, to the lowest site found in a cell. Any electrons go to or from the middle of that method's gap. A real contact sets another Fermi level, and each eV higher adds the charge × 1 eV, so a negative energy needn't mean that the metal dissolves. A charge is the whole cell's, and needn't be the guest's oxidation state. Its images are corrected by Kumagai and Oba's scheme. Charges from −1 to +2 were tried. A learned potential relaxed over 100 starts in a cell, in its voids and its bonds, and at each charge r²SCAN relaxed the lowest few and some others. In cell 1 r²SCAN also started from low sites found there for Ca, In and Mn. In cell 2 r²SCAN also started from low sites found there for Ir and Pt. The guest replaces no atom, so a slow reaction with the film could end lower. A charge has values only if r²SCAN leaves no loose electron, hole or spin in the film in at least half of the cells, though the film's own bonds may take up or give a pair of electrons. A level under 0 or over the gap lies in a band. Two of the film's atoms count as bonded up to 0.33 Å over their covalent radii's sum, unless both are Si, Ge, B or P and they share two or more N, O or C neighbours. A bond is listed as broken or made only if their distance also changes by over 0.5 Å, and a metal's contacts with metals, Si or Ge aren't listed.", "stablest_charge_at_mid-gap": {"r²SCAN": "+1", "r²SCAN+rVV10": "+1", "PBEsol": "+1", "HSE06": "+1", "DD-PBE0": "+1"}, "its_mean_energy_of_solution_eV": {"from_its_crystal": {"r²SCAN": 0.34, "r²SCAN+rVV10": 0.2, "PBEsol": 0.5}, "from_the_free_atom": {"r²SCAN": -2.53, "r²SCAN+rVV10": -2.97, "PBEsol": -2.59, "HSE06": -2.16, "DD-PBE0": -2.37}}, "references'_moments_μB": {"the_free_atom": 1.0}, "mean_charge_levels_over_the_valence_edge_eV": {"r²SCAN": {"+2/+1": 0.35, "+1/−1": 2.54}, "r²SCAN+rVV10": {"+2/+1": 0.36, "+1/−1": 2.5}, "PBEsol": {"+2/+1": 0.35, "+1/−1": 2.09}, "HSE06": {"+2/+1": 0.99, "+1/−1": 3.64}, "DD-PBE0": {"+2/+1": 1.7, "+1/−1": 4.6}}, "methods_agree_on": {"the_stablest_charge": true, "the_sign_from_its_crystal": true, "the_sign_from_the_free_atom": true}, "by_charge": {"−1": {"mean_from_its_crystal_eV": {"r²SCAN": 2.57, "r²SCAN+rVV10": 2.41, "PBEsol": 2.4}, "mean_from_the_free_atom_eV": {"r²SCAN": -0.31, "r²SCAN+rVV10": -0.76, "PBEsol": -0.69, "HSE06": 0.96, "DD-PBE0": 1.21}, "r²SCAN_lowest_sites": {"cell 1": {"from_its_crystal_eV": 2.58, "charge_correction_in_that_eV": 0.18, "film's_bonds_changed": {"broken": {"Zn–O": 9}, "made": {"Zn–O": 5}}, "neighbours_Å": "O 2.33, Zn 2.43, O 2.63, O 2.68", "guest's_Bader_charge_e": 0.23, "cell's_moment_μB": 0, "highest_filled_level": {"over_the_film's_valence_edge_eV": 2.17, "share_on_the_guest": 0.25}, "atoms_within_3.6_Å_of_the_guest_xyz": "O -1.32 -0.56 -1.84; Zn 0.53 1.94 1.36; O 0.71 0.97 -2.34; O 2.16 -1.44 0.66; O -0.57 -1.72 2.11; O -2.68 -0.07 1.57; O 0.27 -3.10 -0.10; Si 1.76 -2.53 -0.46; Zn 1.33 -1.48 2.43; Zn -2.50 0.99 -1.63; O -2.36 2.16 0.08; O 1.79 -1.93 -1.97; Si -2.48 1.53 1.59; O -1.16 1.90 2.47; Si 0.94 2.54 -2.00; Zn 2.28 -0.16 -2.53"}, "cell 2": {"from_its_crystal_eV": 2.55, "charge_correction_in_that_eV": 0.14, "film's_bonds_changed": {"broken": {"Zn–O": 20}, "made": {"Zn–O": 25}}, "neighbours_Å": "O 2.35, O 2.56, Zn 2.58, Zn 2.65", "guest's_Bader_charge_e": 0.16, "cell's_moment_μB": 0, "atoms_within_3.6_Å_of_the_guest_xyz": "O 0.56 -1.73 -1.50; O 0.75 2.37 -0.61; Zn 2.23 1.16 0.59; Zn 1.05 -1.32 2.05; O -0.78 -2.11 1.94; O -2.75 -0.80 0.94; O -1.83 -0.82 -2.28; Si -0.79 2.92 -0.81; Si -0.86 -2.13 -2.15; O -1.98 2.55 0.30; O 2.81 -0.57 1.56; Zn -1.88 1.71 2.14; Si -2.09 -1.26 2.38; O -1.43 2.32 -2.19; Zn -0.67 -3.43 0.51; O -1.60 0.08 3.16"}}}, "+1": {"mean_from_its_crystal_eV": {"r²SCAN": 0.34, "r²SCAN+rVV10": 0.2, "PBEsol": 0.5}, "mean_from_the_free_atom_eV": {"r²SCAN": -2.53, "r²SCAN+rVV10": -2.97, "PBEsol": -2.59, "HSE06": -2.16, "DD-PBE0": -2.37}, "r²SCAN_lowest_sites": {"cell 1": {"from_its_crystal_eV": 0.11, "charge_correction_in_that_eV": 0.05, "film's_bonds_changed": {"broken": {"Zn–O": 9}, "made": {"Zn–O": 7}}, "neighbours_Å": "O 2.29, O 2.43, O 2.45, O 2.57", "guest's_Bader_charge_e": 0.71, "cell's_moment_μB": 0, "highest_filled_level": {"over_the_film's_valence_edge_eV": 0.09, "share_on_the_guest": 0.58}, "atoms_within_3.6_Å_of_the_guest_xyz": "O 1.34 1.31 -1.30; O -0.18 -1.41 1.97; O -1.14 0.05 -2.17; O -2.24 0.16 1.24; O 2.50 -1.09 0.59; O 0.66 -2.75 -0.25; Si -2.07 1.76 1.43; Si 2.16 -2.15 -0.58; O -0.78 1.85 2.39; O -1.86 2.57 0.04; Zn 1.79 -1.28 2.38; Si -1.85 -1.39 -2.41; Zn -1.20 -0.12 3.14; O 2.23 -1.54 -2.06; Zn -2.04 1.91 -1.98; Zn 2.56 0.33 -2.46"}, "cell 2": {"charge_correction_in_that_eV": 0.16, "film's_bonds_changed": {"broken": {"Zn–O": 8}, "made": {"Zn–O": 6}}, "neighbours_Å": "O 2.06, O 2.20, Zn 3.21", "guest's_Bader_charge_e": 0.64, "cell's_moment_μB": 0, "atoms_within_3.6_Å_of_the_guest_xyz": "O 0.08 -1.69 -1.18; O 0.30 2.08 0.66; Zn 1.11 2.41 -1.14; O 0.01 0.76 2.89; Si 0.99 1.82 2.17; O 1.25 -2.30 1.76; Zn -1.62 2.64 0.65; O -2.56 1.20 1.43; Zn -1.75 -0.01 2.69; O -1.42 -1.96 2.22; O 2.40 1.04 2.01; O 1.00 1.39 -2.82; O -3.24 -0.31 -0.65; Si -0.98 -2.88 -1.35; Zn 2.72 -0.95 1.97; Zn 1.37 -1.85 -2.67"}}}, "+2": {"mean_from_its_crystal_eV": {"r²SCAN": 1.41, "r²SCAN+rVV10": 1.23, "PBEsol": 1.28}, "mean_from_the_free_atom_eV": {"r²SCAN": -1.46, "r²SCAN+rVV10": -1.94, "PBEsol": -1.8, "HSE06": -1.08, "DD-PBE0": -1.27}, "r²SCAN_lowest_sites": {"cell 1": {"from_its_crystal_eV": 1.75, "charge_correction_in_that_eV": 0.56, "film's_bonds_changed": {"broken": {"Zn–O": 7, "Si–O": 1}, "made": {"Zn–O": 6, "Si–O": 1}}, "neighbours_Å": "O 2.16, O 2.26, O 2.38", "guest's_Bader_charge_e": 0.93, "cell's_moment_μB": 1.0, "guest's_Hirshfeld_moment_μB": 0.3, "lowest_empty_level": {"over_the_film's_valence_edge_eV": -0.27, "share_on_the_guest": 0.31}, "atoms_within_3.6_Å_of_the_guest_xyz": "O 1.48 1.23 -0.99; O -1.00 0.61 -1.94; O -2.18 0.14 0.96; O -0.09 -1.33 2.39; Zn -2.63 0.11 -1.04; O 2.49 -1.07 0.88; O 0.72 -2.81 0.21; Si -2.00 1.64 1.63; Si 2.18 -2.20 -0.23; O -1.73 2.63 0.37; O 2.17 -1.62 -1.74; O -0.80 1.56 2.74; Zn 2.66 0.20 -2.20; Si 1.51 2.77 -1.46; O -0.72 -2.88 -1.94; Zn 1.89 -1.35 2.70"}, "cell 2": {"from_its_crystal_eV": 1.08, "charge_correction_in_that_eV": 0.35, "film's_bonds_changed": {"broken": {"Zn–O": 33}, "made": {"Zn–O": 27}}, "neighbours_Å": "O 2.12, O 2.13, O 2.15, O 2.23", "guest's_Bader_charge_e": 1.0, "cell's_moment_μB": 1.0, "guest's_Hirshfeld_moment_μB": 0.43, "highest_filled_level": {"over_the_film's_valence_edge_eV": -0.11, "share_on_the_guest": 0.34}, "lowest_empty_level": {"over_the_film's_valence_edge_eV": 0.92, "share_on_the_guest": 0.44}, "atoms_within_3.6_Å_of_the_guest_xyz": "O 1.64 0.04 1.35; O -0.52 2.07 0.04; O 0.41 -1.95 -0.80; O -1.43 -0.43 -1.65; Si -0.27 -1.45 -2.22; O -2.85 0.23 0.78; O 2.78 0.51 -0.98; Si 3.00 -0.13 0.49; Zn -2.78 -1.18 -0.53; Zn -2.44 1.98 0.00; O 0.78 -0.52 -3.06; Si 0.67 3.15 -0.11; Zn 0.88 0.27 3.12; O -1.04 -0.49 3.35; Zn 2.08 -2.88 -0.56"}}}}, "charges_with_no_value": {"0": "In r²SCAN an electron lies in the film, away from the guest, in most or all of the cells."}, "doubts": ["Some of these results are doubtful; see the notes after them."], "notes_on_the_results": {"doubts": ["At charge +1 in cell 2, the film ends 0.07 eV lower in r²SCAN once the guest is taken out again, and that gain isn't counted."]}, "run_times": ["the guest's starting places, by geometry alone, 2 runs: 5 to 6 s each on 4 vCPUs (AMD EPYC 9755).", "relaxations with a learned potential, and not DFT, 16 runs (113 atoms): 4 to 18 s each on one shared H100.", "relaxations at each charge, in r²SCAN at the searches' cutoff, in our DFT code, 2 runs (113 atoms): 68 to 72 s each on one H100.", "relaxations at each charge, in r²SCAN at the searches' cutoff, in our DFT code, 11 runs (113 atoms): 152 to 514 s each on 4 vCPUs (AMD EPYC, AMD EPYC 9755).", "relaxations of the film with the guest taken out, in r²SCAN at the searches' cutoff, in our DFT code, 4 runs (112 atoms): 152 to 601 s each on 4 vCPUs (AMD EPYC 9755).", "single points in r²SCAN, with the search for lower states, in our DFT code, 4 runs (112 atoms): 113 to 255 s each on 8 vCPUs (AMD EPYC 9755).", "single points in r²SCAN, then r²SCAN+rVV10, then PBEsol, with the search for lower states, in our DFT code, 10 runs (112 to 113 atoms): 65 to 326 s each on 8 vCPUs (AMD EPYC, AMD EPYC 9755).", "single points in HSE06, then DD-PBE0, with the search for lower states, in our DFT code, 2 runs (112 atoms): 13 to 15 s each on one H200.", "single points in HSE06, then DD-PBE0, with the search for lower states, in our DFT code, 8 runs (113 atoms): 15 to 34 s each on one H100.", "the free atom in r²SCAN, in our DFT code (1 atoms): 19 s on 8 vCPUs (AMD EPYC).", "the free atom in r²SCAN+rVV10, in our DFT code (1 atoms): 20 s on 8 vCPUs (AMD EPYC).", "the free atom in PBEsol, in our DFT code (1 atoms): 10 s on 8 vCPUs (AMD EPYC).", "the free atom in HSE06, in our DFT code (1 atoms): 25 s on 8 vCPUs (AMD EPYC).", "the free atom in DD-PBE0, in our DFT code (1 atoms): 40 s on 8 vCPUs (AMD EPYC 9755).", "the guest's own crystal, relaxed in r²SCAN, in our DFT code (1 atoms): 9 s on 8 vCPUs (AMD EPYC).", "the guest's own crystal, relaxed in r²SCAN+rVV10, in our DFT code (1 atoms): 10 s on 8 vCPUs (AMD EPYC).", "the guest's own crystal, relaxed in PBEsol, in our DFT code (1 atoms): 7 s on 8 vCPUs (AMD EPYC)."]}